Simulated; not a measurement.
{"formula": "PbCuCoF6", "space_group": "C2/c", "property": "magnetic ordering temperature, exchange couplings and magnons", "method": {"name": "r²SCAN+U (U = 2.3 eV on Co) fit to collinear orders' energies, with a classical Monte Carlo", "program": "The DFT code and UppASD 6.0.2", "known_error": "On oxides and fluorides with a U it was mostly too low, and came within a quarter of the measured ordering temperature for 7 of 9 in our first test but only 1 of 11 in a second, where it gave 0.1 to 2 times the measured one, and it was far too high for a ferromagnetic iodide."}, "notes": ["These values belong to the calculated collinear order, which may well not be the real one, and another order would have others.", "The couplings are from the energies of collinear orders, with the relaxed crystal held. 23 runs were made, in cells of up to 72 atoms. The k-meshes have 12 to 24 points.", "The Curie–Weiss temperature is much rougher than an ordering temperature, and can have the wrong sign where couplings compete.", "With a U the couplings and magnons may still be too strong. Classical spins order too low, which can hide that in the temperature.", "The values leave out spin–orbit coupling.", "The remaining notes are on the crystal's structure and ground state.", "r²SCAN+U can choose the wrong magnetic order, or give one to a crystal that really has none."], "caution": "Some of these results are doubtful; see the notes after them.", "structure": {"cell": {"a": 5.53, "b": 9.036, "c": 10.478, "beta": 92.05}, "sites": [["Pb", "4a", 0, 0, 0], ["Cu", "4e", 0, 0.3265, 0.25], ["Co", "4e", 0, 0.6652, 0.25], ["F", "8f", 0.1386, 0.4863, 0.351], ["F", "8f", 0.1669, 0.1909, 0.8661], ["F", "8f", 0.1777, 0.1781, 0.3473]], "relaxed_in": "r²SCAN+U (U = 2.3 eV on Co)", "starting_structure": "a calculated one from the Alexandria database"}, "values": {"neel_temperature_K": null}, "ground_state": {"method": "r²SCAN+U", "program": "dft", "energy_above_hull_meV_per_atom": 38, "magnetic_order": "antiferromagnetic"}, "notes_on_the_results": {"notes": ["This fit gave KCuF₃ five times its measured temperature, so with spins on Cu none of the figures below is given as a value.", "They are fitted to E = −Σ J e·e over pairs of unit vectors, so a positive J favours parallel spins. There are 16 couplings, out to 7.3 Å, which take in those of longer bonds. Of the couplings, 9 are too small to tell from none, and taken as none. The fit misses the energies by 0.05 meV per spin, where those energies span 3.8 meV per spin. With only 7 of the couplings it misses by 0.11, so the others may be standing in for something else, and the results are rough. The spins are Cu 1.0 and Co 3.0 μB, by the orders' net moments.", "The chief couplings in meV, each with the first atom's number of such neighbours and how their spins lie: Cu–Co −1.70 (1 at 3.06 Å, opposed), +0.93 (2 at 3.13 Å, parallel), −0.12 (2 at 5.24 Å, parallel), +0.04 (2 at 6.32 Å, opposed); Cu–Cu +0.05 (4 at 5.30 Å, opposed), −0.12 (2 at 6.11 Å, opposed); Co–Co −0.12 (2 at 6.03 Å, opposed).", "All of one atom's couplings add up to: Cu +3.30, Co +3.49 meV. In such a sum each counts as positive where it favours this order. In the model, parallel spins lie 1.8 meV per spin above this order, with the structure held.", "Cooled in UppASD, the model ends in another collinear order, under 0.01 meV per spin below this order. That gain is 0.2% of the cooled state's energy. In that state the Cu–Co pairs at 5.24 Å that are parallel in this order have a mean cosine of −1.00, and the Co–Co pairs at 6.03 Å that are opposed in this order have a mean cosine of +1.00. The gain is under twice what the fit misses its own energies by, so it doesn't show which state is really lower.", "In a classical Monte Carlo (UppASD) the cooled state orders at 4.0 K, against 13 K in mean field. That state isn't the collinear order that was calculated, but is nearly level with it and has no net moment either. In one direction its order has next to no stiffness, since its layers or chains are hardly coupled or since couplings cancel, and a lone layer or chain of such spins never quite orders. So the Monte Carlo's figure is only an estimate: the temperature at which the order spreads across the finite sample that was simulated, or across one of its layers. Whether and where the real crystal orders would depend on its anisotropy and on quantum fluctuations, which are left out. The Curie–Weiss temperature is −0.82 K for these classical spins.", "With the same couplings, quantum spins that all had one S would have mean-field and Curie–Weiss temperatures (S + 1)/S times as large as these classical ones. But the model's moments differ in size, and if the real spins do too, no such factor holds.", "The remaining notes are on the crystal's structure and ground state.", "The crystal's relaxation began in space group P-31c with 18 atoms in the primitive cell, and didn't keep that symmetry.", "The crystal has moments on Cu, which has no U, and in our tests on such compounds the gap in r²SCAN+U was typically a third of HSE06's."]}, "run_times": {"this_property": ["r²SCAN+U single point, 23 runs (spin-polarised): from 16 s (36 atoms, 24 k-points) to 1.7 min (72 atoms, 16 k-points) on 16 vCPUs (Intel Xeon), summing to 17 min.", "UppASD, classical Heisenberg Monte Carlo temperature scan with the model's ground state and spin waves (8 spins and 44 couplings per cell, supercells of some thousands of spins): 52 s on 16 vCPUs (Intel Xeon).", "Together these used 4.8 vCPU-hours."]}}